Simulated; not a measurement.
{"formula": "YNi2Ge", "space_group": "P6_3/mmc", "property": "optical response and colour of a metal", "method": {"name": "r²SCAN", "program": "dft", "known_error": "In our tests on 21 metals, its reflectance near 633 nm missed the measured one by 4 percentage points in the median, but by 19 to 28 in copper, TiN and AuAl₂, and in an earlier test by 38 in VN."}, "notes": ["The spectrum is that of independent particles, without local fields or spin–orbit coupling. The free electrons' damping isn't calculated, but taken as 0.1 eV. The transitions between bands are smeared by 0.1 eV, and their lifetimes, which would smooth peaks and dips, are left out.", "A reflectance is a flat surface's at normal incidence, and the colour is that of its mirror reflection in daylight. They and ε are means over polarisations. The film is free-standing and has that mean ε, and the sunlight is AM1.5G. The sphere is far smaller than the wavelength, and a value for a range is a mean over photon energy.", "The lowest plasmon is taken as the first energy at which ε₁ rises through zero with an ε₂ under 2, or under 5 if that zero is sharp. The strongest peak of energy loss can lie far higher. Over 8 eV ε₁ often grazes zero, so the plasmon can be many eV wide, and another zero could have counted. Its energy hasn't been tested against measurement."], "caution": "The crystal's structure or ground state is in some doubt; see the notes after the results.", "values": {"unscreened_plasma_energy_of_free_electrons_eV": 5.25, "least_unscreened_plasma_energy_over_polarisations_eV": 4.12, "polarisation_of_plasmon_and_onset": "across c", "lowest_plasmon_eV": 14.68, "interband_onset_eV": null, "reflectance_percent": {"450 nm": 41, "550 nm": 46, "633 nm": 47, "650 nm": 48}, "permittivity_at_633_nm": {"ε1": -1.2, "ε2": 12}, "interband_ε2": {"0.5 eV": 43, "0.75 eV": 16, "1 eV": 9.3, "1.25 eV": 8.7, "1.5 eV": 11, "2 eV": 11, "3 eV": 7.5, "5 eV": 7.7}, "plasmonic_quality_−ε1/ε2_at_633_nm": 0.1, "colour_CIELAB": {"L*": 73, "a*": 0, "b*": 5, "C*": 5}, "sunlight_absorbed_by_an_opaque_piece_percent": 42, "daylight_through_a_10_nm_film_percent": 38, "width_of_hyperbolic_range_eV": 0.0, "absorption_of_a_small_sphere_in_water_um2_per_um3": {"400 to 700 nm": 24, "700 to 1350 nm": 9.2}, "mean_interband_ε2_from_800_to_2500_nm": 14}, "structure": {"cell": {"a": 4.057, "c": 9.089}, "sites": [["Y", "2c", "1/3", "2/3", 0.25], ["Ni", "4f", "1/3", "2/3", 0.559], ["Ge", "2a", 0, 0, 0]], "relaxed_in": "r²SCAN", "starting_structure": "a calculated one from the Alexandria database"}, "ground_state": {"method": "r²SCAN", "program": "dft", "energy_above_hull_meV_per_atom": 54, "magnetic_order": "none"}, "notes_on_the_results": {"notes": ["The free electrons' plasma energy is 5.25 eV (5.7 across c and 4.1 along c). The plasmon is given for light polarised across c, where the crystal conducts best. That polarisation's ε₁ first rises through zero at 3.12 eV, but with an ε₂ of 7.0 that is too damped to count as a plasmon. The lowest zero that is sharp, or has little loss, is the plasmon at 14.68 eV.", "Up to 8 eV, the mean ε₂ of the transitions between bands has local peaks of 11 at 2.0 eV, 8.9 at 4.0 eV and 7.3 at 7.5 eV. For light polarised across c, the ε₂ of the transitions between bands is already over 1 at 0.3 eV, the lowest energy that is looked at, so no onset is given. A clear window, in which it stays under 1 just above the plasmon, is looked for only where the plasmon lies under 5 eV.", "Between 0.5 and 5 eV, a small sphere of it in water absorbs with its most prominent peak at 3.44 eV, where its cross-section for each volume is 34 μm² per μm³ and ε is 0.78 + 6.4i for the polarisation that absorbs most. By 5 eV that cross-section has risen further, to 51. The sphere's plasmon needs ε₁ near −3.5 and a small ε₂.", "From 5.35 eV to 6.32 eV, ε₁ is negative for one polarisation and positive for another, and that is the widest of several such stretches. But to count as hyperbolic it has to be larger in size than ε₂ in both, and no such range is 0.05 eV wide. Within that stretch it comes nearest at 5.60 eV, where ε is −2.5 + 7.6i across c and 2.5 + 6.8i along c.", "The remaining notes are on the crystal's structure and ground state.", "Another structure of this formula, one built by analogy with a form of YPd₂Ge, in space group Pnma, lies 15 meV per atom below the crystal."]}, "run_times": {"this_property": ["r²SCAN single point with independent-particle optics (8 atoms, 605 k-points, 132 bands, k·p interpolation between the k-points): 1.8 min on 4 vCPUs (Intel Xeon)."]}}